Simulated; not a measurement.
{"material": "amorphous La₂Hf₂O₇", "defect": "S in place of O", "method": "These results are calculated by density functional theory, in the hybrid HSE06 unless a key names another functional. The film is modelled by 6 periodic cells, with no surface, which were chosen from 8 for a low energy and a wide gap. First the learned potential PET-MAD-S 1.6 quenched them from the melt at about 80 K/ps, with springs to keep hot anions from pairing. r²SCAN then aged each by keeping whichever of over 100 local disturbances lowered it, and r²SCAN+rVV10 relaxed it to zero stress. Plain r²SCAN then relaxed its atoms once more. Each site is a random O atom of a cell. The film only relaxes about the defect, and isn't melted or annealed with it, so an impurity that was there during growth may be bonded otherwise. Our plane-wave PAW DFT code relaxed each charge at fixed volume and spin, first in r²SCAN (500 eV) from distorted starts and from the neighbouring charges' structures, and then in HSE06 (450 eV) from the best of those, at Γ. Spin–orbit coupling and zero-point motion are left out. Charged cells have Kumagai and Oba's correction, and vertical levels that of Gake et al., both in our own code, with the film's dielectric constants from perturbation theory in r²SCAN, at Γ in one to three of its cells.", "known_error": "In our tests, mostly on vacancies, H and main-group guests in oxides and nitrides, a site's thermodynamic level in HSE06 moved by 0.05 eV in VASP at the same structures (root mean square), by 0.2 in a cell four times as large, and by 0.2 with 60% more starts, which moved a mean of six sites by 0.1. Most hardly moved, and a few by 1 eV or more. Those starts moved HSE06's vertical levels by 0.4 eV, and formation energies in both HSE06 and r²SCAN by 0.2, apart from two sites in Si₃N₄. Where we compared them, HSE06's gaps of such cells lay from about 1.5 eV under measured ones (SiO₂ and AlN) to about 1 over (Nb₂O₅), so whether a level near an edge is in a real film's gap isn't settled.", "check_against_measurements": "In HSE06, eleven vertical levels in amorphous oxides were 0.9 eV from measured absorption, photoemission and detrapping energies (root mean square), which misses our bar of 0.6, though an absorption also has the attraction that these leave out. The error in a change was 1.2 eV, against 2.1 for predicting none. HSE06's thermodynamic levels in two silicate glasses failed against redox potentials in melts: under 80% of pairs were in order, and changes were worse than predicting none. A melt compensates each charge and these cells don't, and the errors follow the defect's charge, by about 1 eV for each unit.", "definitions": "A level is the Fermi level at which two relaxed charges are equal in energy, whatever barrier lies between them. A vertical level keeps the atoms of its first charge, and has no attraction between electron and hole. Each method's edges are its own highest filled and lowest empty levels of the same cell with nothing added. They can be tail states, and they and the film's own traps can lie on the miscoordinated atoms that a fast quench leaves. U is the level at which a charge gains an electron less that at which it loses one. It is given only at sites where every carrier is on or beside the defect, so its mean needn't be the difference of the mean levels. A carrier counts as spread if under about half of it lies in a sphere of 15 atoms' volume. So small a cell can't hold a shallow, hydrogen-like state. A state with no unpaired electron is spin-restricted. Each method has its own state of each charge, which is the lowest that it found, except that one with a spread carrier has to be 0.7 eV lower to count, and one with a carrier trapped elsewhere 0.5 eV. Charges that weren't tried can be lower, as the film itself can trap further carriers. A bond is any contact within 0.45 Å of the covalent radii's sum that no third atom bridges at over 80°. Formation energies have the Fermi level at the method's own valence edge, and exchange atoms with orthorhombic S₈ and O₂ molecules. They leave out what the glass itself gained, where undoing the defect shows a gain. An atom's spin or share is that in its Voronoi cell.", "charges_tried": ["+2", "+1", "0", "−1"], "site": "4 of 6", "place_angstrom": [7.59, 1.73, 12.24], "bonds_of_the_O_that_was_there_in_r2scan": "Hf at 2.02, La at 2.52, La at 2.54, La at 3.17 Å", "the_host_cells_atoms_by_number_of_bonds_in_r2scan": {"Hf": {"5": 1, "6": 17, "7": 2}, "La": {"6": 4, "7": 8, "8": 8}, "O": {"3": 20, "4": 45, "5": 5}}, "structure_before_relaxing_made_from_the_r2scan_host": {"lattice_angstrom": [[12.115, -0.033, -0.214], [-0.045, 11.335, 0.431], [-0.214, 0.438, 11.78]], "positions_angstrom": {"Hf1": [11.78, 10.47, 8.44], "Hf2": [11.48, 3.93, 7.73], "Hf3": [9.58, 3.86, 5.01], "Hf4": [0.79, 9.04, 11.22], "Hf5": [2.85, 4.09, 6.02], "Hf6": [7.45, 6.61, 6.14], "Hf7": [3.9, 0.92, 6.34], "Hf8": [0.33, 4.53, 2.94], "Hf9": [9.49, 1.21, 7.01], "Hf10": [3.72, 2.42, 3.08], "Hf11": [0.78, 6.91, 5.06], "Hf12": [2.95, 10.09, 8.84], "Hf13": [5.0, 4.72, 8.55], "Hf14": [10.8, 7.06, 7.2], "Hf15": [3.25, 10.85, 0.73], "Hf16": [1.59, 2.28, 0.96], "Hf17": [5.7, 8.06, 9.37], "Hf18": [6.61, 2.56, 7.28], "Hf19": [8.45, 10.87, 1.61], "Hf20": [7.06, 6.31, 0.39], "La21": [6.86, 10.0, 6.96], "La22": [9.32, 9.34, 10.6], "La23": [10.02, 10.01, 4.84], "La24": [6.19, 8.54, 3.3], "La25": [4.07, 7.78, 6.28], "La26": [6.25, 0.02, 9.93], "La27": [6.33, 4.81, 3.33], "La28": [10.46, 1.84, 10.33], "La29": [0.29, 1.5, 4.88], "La30": [9.88, 6.97, 2.95], "La31": [3.67, 7.39, 0.85], "La32": [7.24, 1.2, 3.9], "La33": [8.31, 4.99, 9.38], "La34": [9.49, 2.85, 1.51], "La35": [5.47, 3.1, 11.91], "La36": [1.91, 6.31, 9.0], "La37": [11.8, 10.57, 1.74], "La38": [2.81, 10.19, 4.06], "La39": [11.21, 5.88, 11.34], "La40": [2.29, 2.3, 9.07], "O41": [7.58, 1.0, 8.11], "O42": [5.24, 6.16, 1.79], "O43": [2.29, 2.12, 6.02], "O44": [8.21, 2.67, 5.99], "O45": [6.75, 4.71, 7.19], "O46": [4.05, 3.92, 4.35], "O47": [6.97, 4.8, 12.55], "O48": [9.63, 3.07, 8.34], "O49": [9.87, 9.27, 2.55], "O50": [8.52, 11.35, 6.06], "O51": [6.16, 7.61, 7.41], "O52": [1.59, 9.38, 1.24], "O53": [10.88, 2.55, 6.19], "O54": [3.54, 2.99, 1.12], "O55": [4.48, 3.05, 7.15], "O56": [9.78, 11.3, 12.07], "O57": [3.11, 10.34, 6.75], "O58": [7.2, 10.55, 3.19], "O59": [10.81, 5.15, 6.13], "O60": [11.02, 7.76, 5.17], "O61": [11.36, 5.74, 8.77], "O62": [7.73, 6.93, 2.14], "O63": [3.67, 7.91, 8.76], "O64": [8.89, 6.51, 7.61], "O65": [11.16, 8.19, 11.64], "O66": [5.08, 9.94, 8.79], "O67": [8.05, 8.41, 5.41], "O68": [10.08, 0.16, 8.59], "O69": [0.92, 4.24, 1.02], "O70": [11.79, 10.57, 10.49], "O71": [5.17, 9.45, 5.15], "O72": [1.14, 8.99, 9.14], "O73": [6.03, 5.98, 9.76], "O74": [3.68, 5.57, 7.15], "O75": [4.15, 9.44, 2.09], "O76": [1.37, 4.11, 7.54], "O77": [9.55, 0.65, 2.72], "O78": [3.93, 0.82, 4.26], "O79": [6.22, 3.16, 9.29], "O80": [11.11, 11.31, 6.64], "O81": [1.38, 11.53, 8.6], "O82": [5.44, 8.06, 11.37], "O83": [8.5, 6.93, 11.04], "O84": [0.31, 10.76, 4.24], "O85": [9.7, 4.05, 11.02], "O86": [10.61, 5.0, 1.75], "O87": [2.54, 0.59, 1.94], "O88": [2.93, 9.93, 10.95], "O89": [0.16, 6.55, 3.17], "O90": [1.44, 4.99, 4.81], "O91": [0.82, 7.02, 7.06], "O92": [1.57, 7.12, 11.24], "O93": [8.52, 5.58, 4.7], "O94": [7.6, 9.7, 0.21], "O95": [7.38, 9.25, 9.27], "O96": [3.92, 0.7, 8.39], "O97": [11.09, 3.34, 3.69], "O98": [11.78, 1.6, 0.8], "O99": [5.69, 2.5, 2.6], "O100": [1.88, 1.43, 11.23], "O101": [4.89, 11.77, 0.14], "O102": [10.6, 8.78, 8.16], "O103": [5.83, 6.6, 4.84], "O104": [2.37, 7.94, 4.63], "O105": [1.59, 2.78, 3.08], "O106": [3.48, 4.38, 9.75], "O107": [12.21, 2.99, 9.39], "O108": [5.9, 1.05, 6.05], "O109": [8.31, 3.3, 3.45], "S110": [7.59, 1.73, 12.24]}}, "gap_in_hse06_ev": 5.4, "gap_in_r2scan_ev": 4.3, "levels": [{"charges": "+2/+1", "above_valence_edge_in_hse06_ev": 2.56, "below_conduction_edge_in_hse06_ev": 2.84, "above_valence_edge_in_r2scan_ev": 1.61}, {"charges": "+1/0", "above_valence_edge_in_hse06_ev": 1.03, "below_conduction_edge_in_hse06_ev": 4.37, "above_valence_edge_in_r2scan_ev": 0.37}, {"charges": "0/−1", "above_valence_edge_in_hse06_ev": 4.58, "below_conduction_edge_in_hse06_ev": 0.82, "above_valence_edge_in_r2scan_ev": 3.8, "notes_on_hse06": ["Here a carrier lies mainly on the film's atoms beyond the defect's first neighbours at charge −1, in a trap that the film has anyway or that the defect made."]}, {"charges": "+2/0", "above_valence_edge_in_hse06_ev": 1.79, "below_conduction_edge_in_hse06_ev": 3.61, "above_valence_edge_in_r2scan_ev": 0.99}], "vertical_levels": [{"from_charge": "+1", "to_charge": "+2", "above_valence_edge_in_hse06_ev": -0.49, "below_conduction_edge_in_hse06_ev": 5.89, "notes_on_hse06": ["Here it lies within the valence band."]}, {"from_charge": "+1", "to_charge": "0", "above_valence_edge_in_hse06_ev": 2.53, "below_conduction_edge_in_hse06_ev": 2.87}, {"from_charge": "0", "to_charge": "+1", "above_valence_edge_in_hse06_ev": 0.05, "below_conduction_edge_in_hse06_ev": 5.36}], "u_by_charge_in_hse06_ev": {"+1": -1.53}, "states_in_hse06": [{"charge": "+2", "unpaired_electrons": 0, "carriers": "on or beside the defect", "lowest_of_the_charges_tried_at_fermi_levels": "below 1.79 eV", "formation_energy_in_r2scan_ev": -0.11, "correction_included_in_hse06_ev": 0.41, "bonds_of_the_added_S": "O at 1.68, La at 2.99, La at 3.05, La at 3.10 Å", "new_bonds_between_anions": ["O94–S110 at 1.68 Å"], "unpaired_electrons_tried_in_either_method": [0, 2], "starts": {"HSE06": 2, "r²SCAN": 17}, "largest_force_ev_per_angstrom": 0.018, "relaxed_positions_of_atoms_that_moved_over_0.15_angstrom": {"Hf19": [8.69, 10.35, 1.94], "Hf20": [7.18, 6.57, 0.48], "La22": [9.43, 9.27, 10.39], "La23": [10.22, 9.92, 5.1], "La24": [6.14, 8.5, 3.44], "La26": [5.99, 0.24, 9.66], "La31": [3.78, 7.57, 0.86], "La35": [5.17, 3.45, 11.77], "La39": [11.05, 5.82, 11.34], "O42": [5.54, 6.57, 2.01], "O47": [6.83, 5.07, 12.71], "O49": [10.18, 9.25, 2.83], "O54": [3.39, 3.12, 1.1], "O56": [9.73, 10.91, 12.12], "O62": [8.04, 7.92, 1.74], "O65": [11.23, 8.1, 11.44], "O66": [5.05, 9.91, 8.57], "O69": [0.76, 4.23, 1.01], "O77": [9.46, 0.53, 2.59], "O85": [9.57, 3.96, 11.09], "O88": [3.05, 10.03, 10.92], "O92": [1.8, 7.2, 11.27], "O94": [7.29, 10.89, 0.41], "O95": [7.3, 9.38, 9.45], "O100": [1.72, 1.41, 11.28], "O101": [4.68, 12.11, -0.05], "S110": [7.6, 1.6, 11.62]}}, {"charge": "+1", "unpaired_electrons": 1, "carriers": "on or beside the defect", "formation_energy_in_r2scan_ev": 1.51, "correction_included_in_hse06_ev": 0.15, "bonds_of_the_added_S": "Hf at 2.59, La at 2.97, La at 3.01, La at 3.11, La at 3.21 Å", "atoms_with_most_spin": [{"atom": "S110", "spin": 0.56}, {"atom": "O56", "spin": 0.34, "from_the_added_atom_angstrom": 2.5, "bonds": "Hf at 2.06, La at 2.46, La at 2.51, La at 2.54 Å"}], "unpaired_electrons_tried_in_either_method": [1], "starts": {"HSE06": 1, "r²SCAN": 21}, "largest_force_ev_per_angstrom": 0.025, "relaxed_positions_of_atoms_that_moved_over_0.15_angstrom": {"Hf19": [8.54, 10.35, 1.84], "Hf20": [7.17, 6.64, 0.49], "La23": [10.14, 9.97, 4.99], "La26": [5.99, 0.18, 9.64], "La30": [9.89, 6.9, 3.11], "La34": [9.72, 2.78, 1.59], "La35": [5.18, 3.43, 11.73], "O42": [5.23, 6.57, 2.04], "O47": [6.61, 5.09, 12.45], "O49": [10.03, 9.21, 2.68], "O54": [3.45, 3.15, 1.13], "O56": [9.58, 11.27, 12.05], "O58": [7.06, 10.53, 3.13], "O62": [7.77, 6.64, 2.4], "O66": [5.01, 9.92, 8.54], "O73": [6.01, 6.03, 9.56], "O77": [9.49, 0.49, 2.7], "O94": [7.88, 8.77, 0.78], "O95": [7.24, 9.4, 9.45], "O101": [4.86, 11.93, 0.05], "S110": [7.71, 1.47, 11.7]}}, {"charge": "0", "unpaired_electrons": 0, "lowest_of_the_charges_tried_at_fermi_levels": "above 1.79 eV and below 4.58 eV", "formation_energy_in_r2scan_ev": 1.88, "bonds_of_the_added_S": "Hf at 2.61, La at 2.92, La at 2.95, La at 2.98, La at 3.10 Å", "unpaired_electrons_tried_in_either_method": [0], "starts": {"HSE06": 1, "r²SCAN": 11}, "largest_force_ev_per_angstrom": 0.037, "relaxed_positions_of_atoms_that_moved_over_0.15_angstrom": {"Hf19": [8.57, 10.45, 1.73], "Hf20": [7.17, 6.68, 0.48], "La26": [6.03, 0.21, 9.7], "La30": [9.9, 6.91, 3.11], "La34": [9.72, 2.78, 1.57], "La35": [5.21, 3.4, 11.77], "O42": [5.22, 6.62, 2.08], "O47": [6.56, 5.15, 12.48], "O49": [9.99, 9.21, 2.69], "O54": [3.43, 3.1, 1.13], "O56": [9.77, 11.06, 12.07], "O62": [7.78, 6.69, 2.39], "O66": [5.03, 9.94, 8.59], "O73": [6.01, 6.03, 9.54], "O94": [7.82, 8.85, 0.75], "O95": [7.26, 9.39, 9.45], "O101": [4.77, 11.93, 0.0], "O107": [12.13, 2.82, 9.34], "S110": [7.6, 1.67, 11.77]}}, {"charge": "−1", "unpaired_electrons": 1, "carriers": "some trapped elsewhere in the film", "lowest_of_the_charges_tried_at_fermi_levels": "above 4.58 eV", "formation_energy_in_r2scan_ev": 5.67, "correction_included_in_hse06_ev": 0.01, "bonds_of_the_added_S": "Hf at 2.62, La at 2.92, La at 2.95, La at 2.98, La at 3.10 Å", "atoms_with_most_spin": [{"atom": "Hf3", "spin": 0.21, "from_the_added_atom_angstrom": 5.9, "bonds": "O at 2.06, O at 2.08, O at 2.09, O at 2.12, O at 2.15, O at 2.20 Å"}, {"atom": "Hf8", "spin": 0.18, "from_the_added_atom_angstrom": 6.3, "bonds": "O at 2.06, O at 2.07, O at 2.08, O at 2.13, O at 2.18, O at 2.21 Å"}, {"atom": "La30", "spin": 0.17, "from_the_added_atom_angstrom": 6.7, "bonds": "O at 2.27, O at 2.36, O at 2.41, O at 2.53, O at 2.55, O at 2.57 Å"}], "other_minima": [{"uncorrected_energy_over_this_in_hse06_ev": 0.63, "unpaired_electrons": 1}, {"uncorrected_energy_over_this_in_hse06_ev": 0.66, "unpaired_electrons": 1, "carriers": "on or beside the defect"}], "unpaired_electrons_tried_in_either_method": [1], "starts": {"HSE06": 4, "r²SCAN": 13}, "largest_force_ev_per_angstrom": 0.018, "relaxed_positions_of_atoms_that_moved_over_0.15_angstrom": {"Hf3": [9.73, 3.88, 4.95], "Hf18": [6.64, 2.61, 7.14], "Hf19": [8.56, 10.42, 1.74], "Hf20": [7.14, 6.68, 0.5], "La26": [6.04, 0.24, 9.69], "La28": [10.35, 1.71, 10.34], "La30": [9.91, 6.82, 3.12], "La32": [7.33, 1.22, 3.76], "La34": [9.75, 2.75, 1.56], "La35": [5.21, 3.39, 11.79], "O42": [5.22, 6.61, 2.09], "O47": [6.55, 5.14, 12.47], "O49": [9.97, 9.19, 2.7], "O54": [3.43, 3.09, 1.15], "O56": [9.75, 11.02, 12.06], "O59": [10.75, 5.11, 6.3], "O62": [7.77, 6.67, 2.4], "O66": [5.03, 9.96, 8.6], "O69": [0.79, 4.15, 1.08], "O73": [6.0, 6.04, 9.54], "O77": [9.52, 0.49, 2.68], "O89": [0.31, 6.61, 3.12], "O94": [7.77, 8.82, 0.78], "O95": [7.24, 9.4, 9.48], "O97": [11.15, 3.08, 3.65], "O98": [11.76, 1.43, 0.81], "O101": [4.79, 11.91, 0.01], "O107": [12.13, 2.8, 9.38], "S110": [7.6, 1.65, 11.79]}}]}